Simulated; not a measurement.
{"formula": "CdZn4Se5", "space_group": "R3m", "property": "point defect", "of": {"defect": "Cr on Zn's site", "site": ["Zn", "3a", 0, 0, 0.7998]}, "method": {"name": "HSE06 supercell at one k-point, with the atoms held where r²SCAN left them after a search in PBEsol, and corrected for its size", "program": "VASP 6.6.1, with our DFT code for the band gap and the permittivities, and pydefect 0.10.1 for the correction", "known_error": "Twelve levels of V to Ni in five semiconductors, none an oxide or halide, lay 0.2 eV too near the valence band on average and up to 0.75."}, "notes": ["Where Cr has a partly filled d or f shell, its levels are less sure, since its structures and spins come from semilocal functionals, and a hybrid too can misplace such a shell.", "Only the nearest neighbours are listed, so longer bonds may be left out.", "The remaining notes are on the crystal's structure and ground state.", "The gap in r²SCAN is typically 20 to 30% too narrow, by our tests."], "caution": "Some of these results are doubtful; see the notes after them.", "values": {"host_band_gap_eV": 1.91, "stable_charges": [1, 0, -1], "transition_levels": [{"charges": "+1/0", "above_valence_band_eV": 0.22, "below_conduction_band_eV": 1.68}, {"charges": "0/-1", "above_valence_band_eV": 1.88, "below_conduction_band_eV": 0.02}]}, "structure": {"cell": {"a": 4.061, "c": 50.14}, "sites": [["Cd", "3a", 0, 0, 0], ["Zn", "3a", 0, 0, 0.1979], ["Zn", "3a", 0, 0, 0.4018], ["Zn", "3a", 0, 0, 0.5958], ["Zn", "3a", 0, 0, 0.7998], ["Se", "3a", 0, 0, 0.0526], ["Se", "3a", 0, 0, 0.2468], ["Se", "3a", 0, 0, 0.4507], ["Se", "3a", 0, 0, 0.6445], ["Se", "3a", 0, 0, 0.8487]], "relaxed_in": "r²SCAN", "starting_structure": "a calculated one from the Alexandria database"}, "ground_state": {"method": "r²SCAN", "program": "our DFT code", "energy_above_hull_meV_per_atom": 17, "magnetic_order": "none"}, "notes_on_the_results": {"notes": ["Charges from +4 to −2 were calculated, in a supercell of 70 atoms whose images lie 10.7 Å apart. There, at one mean-value k-point, away from Γ, VASP relaxed 41 defect structures with PBEsol, and then, with r²SCAN, the best at each charge that the defect held. A relaxation stops, often at its first step in the second functional, once it is predicted to gain under 4 meV more in the first or 8 meV in the second, and that gain is counted. One that runs out of steps may have up to 50 meV left. The size correction (after Kumagai and Oba) uses a static permittivity of 9.6 to 9.8 by axis. Of three sites it is on the one that is lowest at a charge of +4, by 0.15 and 0.29 eV in PBEsol. Its other charges were started only there, and on another site its levels may differ. Of the four sites that Zn has, only three were calculated.", "VASP then ran HSE06 on seven of the defect's structures and on the perfect cell, with the atoms held. Those are the states that were stable in r²SCAN or might become so, with any other spin that lay lowest in PBEsol but that neither of the two could hold, and the hybrid hasn't tested any other charge. The valence-band top is the perfect cell's highest level, moved by r²SCAN's step from its k-point to the true top, and the gap of 1.9 eV is HSE06's by our DFT code.", "As the Fermi level rises through the gap, the defect's charge goes from +1 to 0, then −1. (+1/0) lies 0.22 eV above the valence-band top and 1.68 eV below the conduction-band bottom. (0/−1) lies 1.88 eV above the valence-band top and 0.02 eV below the conduction-band bottom.", "Counting from the valence-band top, the study from r²SCAN's energies, in the same gap, has (+1/0) at 0.54 eV; (0/−1) at 1.73 eV.", "At a charge of +1, with three unpaired electrons and 88% of the atoms' spin on one Cr, it has 4 Se at 2.46 Å, where Zn had 4 Se at 2.47 Å. At a charge of 0, with four unpaired electrons and 96% of the atoms' spin on one Cr, it has 4 Se at 2.52 to 2.55 Å, where Zn had 4 Se at 2.47 Å. At a charge of −1, with five unpaired electrons and 95% of the atoms' spin on one Cr, it has 4 Se at 2.56 Å, where Zn had 4 Se at 2.47 Å.", "In HSE06 some of the charge is in a band at a charge of +4, +2 and −2, so those are left out.", "The level (0/−1) lies so near the conduction-band bottom that the charge −1 may not be stable.", "The remaining notes are on the crystal's structure and ground state.", "Another structure of this formula, one from the Materials Project in space group I-4m2, lies 8 meV per atom below the crystal."]}, "run_times": {"this_property": ["Our DFT code, r²SCAN single point (10 atoms, 49 k-points): 9 s on 4 vCPUs (AMD EPYC).", "Our DFT code, HSE06 single point (10 atoms, 100 k-points): 84 s on 16 vCPUs (AMD EPYC).", "Our DFT code, r²SCAN single point with band energies (10 atoms, 100 k-points, bands at 4 k-points): 11 s on 4 vCPUs (AMD EPYC).", "Our DFT code, r²SCAN DFPT Γ-point phonons, permittivity and Born charges with their ground state (10 atoms, 121 k-points, further k-points of its own for the field's response): 79 s on 16 vCPUs (AMD EPYC).", "pydefect, finite-size charge corrections, 48 runs: 2 to 5 s each on 4 vCPUs, summing to 2.0 min.", "Its runs, timed or not, include those on the perfect crystal, and the semilocal search for the defect's structures."]}}